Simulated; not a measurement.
{"formula": "Sr6NbO8", "space_group": "Fm-3m", "property": "effective masses", "method": {"name": "r²SCAN without spin–orbit coupling or phonons, as the bare bands' conductivity masses, averaged over each edge's carriers at 300 K", "program": "The DFT code and BoltzTraP2 26.3.1", "known_error": "We have no test on magnets or on bands as narrow as its holes', whose masses depend strongly on the functional, and whose real carriers often hop as small polarons."}, "notes": ["The distance to the next band is the least at one k-point, among the states within 0.1 eV of the edge.", "The masses are averaged over magnetic domains.", "The moments are held in their order, which a real crystal may have lost at 300 K. Another order, even of nearly the same energy, can halve or double a heavy mass.", "The remaining notes are on the crystal's structure and ground state.", "r²SCAN can choose the wrong magnetic order, or give one to a crystal that really has none."], "caution": "Some of these results are doubtful; see the notes after them.", "values": {"electron_mass_mₑ": 1.1, "electron_density_of_states_mass_mₑ": 1.6, "effective_density_of_conduction_states_at_300_K_per_cm3": 5e+19, "distance_to_the_next_conduction_band_of_its_spin_eV": 0.0, "hole_mass_mₑ": 11, "hole_density_of_states_mass_mₑ": 8.3, "effective_density_of_valence_states_at_300_K_per_cm3": 6e+20, "distance_to_the_next_valence_band_of_its_spin_eV": "over 3"}, "structure": {"cell": {"a": 10.1}, "sites": [["Sr", "24d", 0, 0.25, 0.25], ["Nb", "4a", 0, 0, 0], ["O", "8c", 0.25, 0.25, 0.25], ["O", "24e", 0.2092, 0, 0]], "relaxed_in": "r²SCAN", "starting_structure": "a calculated one from the Alexandria database"}, "ground_state": {"method": "r²SCAN", "program": "dft", "energy_above_hull_meV_per_atom": 65, "magnetic_order": "antiferromagnetic"}, "notes_on_the_results": {"notes": ["Holes: 10.7 mₑ in all directions. Their density-of-states mass, with all bands and valleys, is 8.27 mₑ. At the edge's own wavevector, the next band of its spin lies 3.89 eV lower. Among the states within 0.1 eV of the edge, that vertical distance falls to about 3.64 eV.", "The gap of these bands, 0.28 eV, is well under HSE06's, 1.33, but HSE06 can overstate the gaps of such compounds, so either may be the nearer.", "The real crystal may be a metal, without these band edges.", "The magnetic cell is twice as large as the crystal's primitive cell. That folds the bands, so the next band can be the same one, brought from another wavevector.", "The remaining notes are on the crystal's structure and ground state.", "A distortion to a lower symmetry strains the crystal by up to 0.6% and shifts atoms by up to 0.07 Å, which is averaged out in the structure that is given.", "Without a U, the gap in r²SCAN of a compound with moments on an open d shell can be several times too narrow."]}, "run_times": {"this_property": ["r²SCAN single point with band energies, 5 runs (30 atoms, 72 k-points, spin-polarised): from 31 s (bands at 26 k-points) to 2.2 min (bands at 320 k-points) on 16 vCPUs (AMD EPYC), summing to 7.3 min.", "BoltzTraP2, band interpolation and Boltzmann transport (30 atoms, 10 bands, 236 irreducible k-points): 3 s on 4 vCPUs (Intel Xeon).", "Together these used 2.0 vCPU-hours."]}}